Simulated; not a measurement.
{"formula": "YCuO2", "space_group": "R-3m", "property": "phonon spectrum", "method": {"name": "harmonic phonons by finite displacements in r²SCAN", "program": "The DFT code for the forces and phonopy 4.13 for the interpolation, with our own scripts for the force constants and sums", "known_error": "In our tests of r²SCAN on insulators without moments, the highest optical frequency at Γ, without any longitudinal shift, was typically 1.3% from the measured one (91 crystals) and the entropy at 298 K 1.2% (62), with nine in ten within about 6 and 4%, but one soft polar mode was 30% too low."}, "notes": ["The force constants are from frozen waves at 8 distinct wavevectors, on a superlattice that is at least 13 Å across.", "The LO–TO splitting is from Born charges and ε∞ found by perturbation theory with r²SCAN.", "The optical frequencies at Γ are without the shift of the longitudinal modes.", "The sums over the modes are given whether or not the crystal survives to each temperature, and leave out anharmonicity and thermal expansion.", "An instability between the calculated wavevectors could be missed, as could a weak one to a uniform strain.", "The Debye temperature is that of a Debye spectrum with the same mean frequency, and can lie far from the usual one, which rests on the sound waves.", "The dispersion's lines are in the reciprocal axes of the conventional cell, and run from Γ up to the wave that doubles the primitive cell. A point with * is interpolated, which is least sure for the lowest branches, and can make a real mode imaginary. At ζ = 0 the longitudinal modes have their shift for that direction.", "Wavevectors q are in the reciprocal axes of the conventional cell.", "The remaining notes are on the crystal's structure and ground state.", "r²SCAN binds monovalent Cu in oxides too weakly against divalent Cu and the metal, by about 0.1 eV for each Cu atom in our test against measurement. So it makes Cu₂O unstable against CuO and Cu, though the real one is stable.", "r²SCAN puts Cu's and Ag's filled d levels too high, so such a compound's gap is typically 0.8 to 1.5 eV too narrow, and can close."], "structure": {"cell": {"a": 3.533, "c": 17}, "sites": [["Y", "3a", 0, 0, 0], ["Cu", "3b", 0, 0, 0.5], ["O", "6c", 0, 0, 0.3936]], "relaxed_in": "r²SCAN", "starting_structure": "a calculated one from the Materials Project"}, "values": {"has_imaginary_modes": false, "highest_frequency_cm-1": 732, "optical_frequencies_at_gamma_cm-1": [127, 127, 250, 328, 328, 372, 372, 621, 679], "highest_longitudinal_frequency_at_gamma_cm-1": 725, "frequencies_at_zone_boundary_cm-1": {"q = (0, 1/2, 1)": [38, 92, 93, 153, 180, 292, 341, 356, 359, 455, 614, 647], "q = (0, 0, 3/2)": [39, 39, 109, 109, 192, 215, 299, 299, 394, 394, 674, 732], "q = (1/2, 0, 1/2)": [74, 96, 97, 146, 189, 280, 335, 342, 368, 469, 608, 651]}, "dispersion_cm-1": {"(ζ, 0, 0)": {"ζ = 0": [0, 0, 0, 127, 135, 250, 328, 372, 372, 478, 621, 679], "ζ = 3/8*": [67, 83, 90, 143, 198, 265, 342, 342, 361, 471, 625, 641], "ζ = 3/4": [82, 98, 114, 128, 182, 225, 316, 359, 382, 437, 615, 689], "ζ = 9/8*": [64, 81, 117, 117, 144, 237, 308, 369, 383, 386, 648, 713], "ζ = 3/2": [38, 92, 93, 153, 180, 292, 341, 356, 359, 455, 614, 647]}, "(ζ, ζ, 0)": {"ζ = 0": [0, 0, 0, 127, 135, 250, 328, 372, 372, 478, 621, 679], "ζ = 1/6*": [53, 87, 88, 145, 214, 218, 341, 354, 363, 471, 631, 643], "ζ = 1/4": [66, 81, 94, 176, 207, 260, 324, 361, 363, 471, 616, 640], "ζ = 1/3*": [61, 84, 95, 177, 244, 245, 315, 362, 370, 472, 604, 645], "ζ = 1/2": [38, 92, 93, 153, 180, 292, 341, 356, 359, 455, 614, 647]}, "(0, 0, ζ)": {"ζ = 0": [0, 0, 0, 127, 127, 291, 328, 328, 372, 372, 679, 725], "ζ = 3/8*": [14, 14, 56, 124, 124, 285, 323, 323, 376, 376, 678, 726], "ζ = 3/4*": [26, 26, 109, 118, 118, 268, 312, 312, 385, 385, 676, 729], "ζ = 9/8*": [35, 35, 112, 112, 158, 242, 303, 303, 391, 391, 675, 731], "ζ = 3/2": [39, 39, 109, 109, 192, 215, 299, 299, 394, 394, 674, 732]}}, "density_of_states": {"bin_width_cm-1": 40, "percent_of_modes": [0, 9, 16, 7, 8, 4, 5, 3, 13, 11, 1, 7, 0, 0, 0, 8, 7, 1, 0]}, "mean_frequency_cm-1": 302, "mean_frequency_by_element_cm-1": {"Y": 181, "Cu": 159, "O": 435}, "debye_temperature_of_the_mean_frequency_K": 580, "widest_gap_cm-1": 125, "branch_groups": [{"branches": 6, "range_cm-1": [0, 292], "kinetic_energy_percent": {"Y": 46, "Cu": 46}}, {"branches": 4, "range_cm-1": [299, 478], "kinetic_energy_percent": {"O": 92}}, {"branches": 2, "range_cm-1": [603, 732], "kinetic_energy_percent": {"O": 89, "Cu": 11}}], "zero_point_energy_meV_per_atom": 56.2, "vibrational_free_energy_meV_per_atom": {"50 K": 56, "100 K": 53, "200 K": 40, "298 K": 19, "600 K": -84, "1000 K": -277}, "vibrational_entropy_J_per_K_mol_atoms": {"50 K": 2.6, "100 K": 7.7, "200 K": 17.0, "298 K": 24.4, "600 K": 39.9, "1000 K": 52.2}, "isochoric_heat_capacity_J_per_K_mol_atoms": {"50 K": 4.9, "100 K": 10.1, "200 K": 16.9, "298 K": 20.2, "600 K": 23.5, "1000 K": 24.4}, "isochoric_specific_heat_at_298_K_J_per_g_K": 0.439, "mean_on_site_force_constant_N_per_m": {"Y": 217, "Cu": 182, "O": 200}, "rms_displacement_along_one_axis_at_298_K_Å": {"Y": 0.083, "Cu": 0.115, "O": 0.086}, "rms_displacement_along_one_axis_at_0_K_Å": {"Y": 0.038, "Cu": 0.051, "O": 0.055}, "rms_displacement_by_axis_at_298_K_Å": {"Y": {"c": 0.109, "perpendicular to c": 0.067}, "Cu": {"c": 0.075, "perpendicular to c": 0.131}, "O": {"c": 0.079, "perpendicular to c": 0.089}}}, "ground_state": {"method": "r²SCAN", "program": "dft", "energy_above_hull_meV_per_atom": 21, "magnetic_order": "none"}, "notes_on_the_results": {"notes": ["The zone's boundary is listed only where a wave doubles the cell. The softest mode there has 56% of its kinetic energy on Cu and 37% on Y. Cu moves furthest."]}, "run_times": {"this_property": ["r²SCAN single point, 34 runs: from 4 s (4 atoms, 256 k-points) to 29 s (16 atoms, 64 k-points) on 4 vCPUs (AMD EPYC), summing to 10 min.", "r²SCAN DFPT permittivity and Born charges with their ground state (4 atoms, 256 k-points, further k-points of its own for the field's response): 34 s on 4 vCPUs (AMD EPYC 7R43).", "phonopy, phonon spectrum and thermal properties from given force constants (4 atoms): 2 s on 4 vCPUs (AMD EPYC).", "phonopy, phonon density of states from given force constants (4 atoms): 1 s on 4 vCPUs (AMD EPYC).", "phonopy, phonon dispersion from given force constants (4 atoms): 1 s on 4 vCPUs (AMD EPYC).", "Together these used 43 vCPU-minutes."]}}